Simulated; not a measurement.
{"formula": "Rb2Pb(SeO4)2", "space_group": "R-3m", "property": "refractive index and optical absorption", "method": {"name": "r²SCAN by independent particles, moved to HSE06's gap, without excitons, local fields, phonons or spin–orbit coupling", "program": "dft", "known_error": "In our tests on 54 crystals with direct gaps over 1.2 eV, it missed the refractive index measured below the gap by 3% on average, while Abbe numbers were about a quarter too high, and absorption near the edge was often only half the measured."}, "notes": ["If p, d or f levels of Pb form a band edge, spin–orbit coupling mixes them, which can brighten a weak or forbidden transition, though not one that parity forbids.", "The onsets share the error of HSE06's gap. In our tests on 56 compounds of Tl, Pb or Bi, HSE06 without spin–orbit coupling missed the measured gap by 0.5 eV on average, and was usually too wide.", "Coordinates of k are in the reciprocal axes of the conventional cell.", "The remaining notes are on the crystal's structure and ground state.", "The gap in r²SCAN is typically 20 to 30% too narrow, by our tests.", "With spin–orbit coupling a gap in r²SCAN is usually too narrow, so it needn't be nearer the real one than the gap without."], "caution": "Some of these results are doubtful; see the notes after them.", "structure": {"cell": {"a": 5.783, "c": 21.987}, "sites": [["Rb", "6c", 0, 0, 0.1988], ["Pb", "3a", 0, 0, 0], ["Se", "6c", 0, 0, 0.3975], ["O", "6c", 0, 0, 0.3232], ["O", "18h", 0.1556, 0.8444, 0.5771]], "relaxed_in": "r²SCAN", "starting_structure": "a calculated one from the Materials Cloud three-dimensional crystals database, as copied in the data set Massive Atomic Diversity"}, "values": {"refractive_index_at_long_wavelengths": 1.79, "electronic_permittivity": 3.19, "refractive_index_at_589_nm": 1.81, "refractive_index_at_589_nm_by_polarisation": {"across c": 1.81, "along c": 1.82}, "birefringence_at_long_wavelengths": 0.007, "birefringence_at_589_nm": 0.005, "abbe_number": 41, "onset_of_direct_absorption_at_1_per_μm_eV": 5.68, "onset_above_band_gap_eV": 0.41, "onset_of_direct_absorption_at_10_per_μm_eV": 5.83, "direct_absorption_at_589_nm_per_μm": 0, "efficiency_of_an_ideal_solar_cell_0.5_μm_thick_by_direct_absorption_percent": 0.0}, "ground_state": {"method": "r²SCAN", "program": "dft", "energy_above_hull_meV_per_atom": 0, "magnetic_order": "none"}, "notes_on_the_results": {"notes": ["Every transition is moved up by 0.95 eV, which makes the least direct gap 5.68 eV, as in HSE06. The band gap in HSE06 is 5.27 eV, and without phonons nothing is absorbed between the two.", "The transition across r²SCAN's least direct gap, at the zone-boundary point k = (0, 0, 1.5), is forbidden or nearly so: its Kane energy 2|p|²/m is under 0.01 eV. The first transition at that point whose mean Kane energy is 1 eV or more lies 0.16 eV higher.", "The polarisations' onsets lie close together: their spread, from where one reaches 1 per μm to where all do, is 0.06 eV.", "Up to 13 eV, the mean ε₂, smoothed, has 6 peaks, of which the lowest in energy and the most prominent are 1.3 at 6.0 eV, 4.7 at 7.2 eV, 3.5 at 8.1 eV and 4.0 at 12.2 eV.", "Spin–orbit coupling, which is left out, narrows the least direct gap by 0.45 eV, and may move the onsets by as much."]}, "run_times": {"this_property": ["HSE06 single point with band energies (13 atoms, 25 k-points, bands at 4 k-points): 12 s on 16 vCPUs (AMD EPYC).", "r²SCAN single point with independent-particle optics, 2 runs (13 atoms, 108 k-points): 11 s (1 k-point for the optics, 27 empty bands) and 5.2 min (44 empty bands) on 4 vCPUs (AMD EPYC).", "Together these used 25 vCPU-minutes."]}}